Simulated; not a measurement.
{"formula": "PbBiFeTiO6", "space_group": "Imm2", "property": "magnetic ordering temperature, exchange couplings and magnons", "method": {"name": "r²SCAN+U (U = 2.5 eV on Fe and 1.4 eV on Ti) fit to collinear orders' energies, with a classical Monte Carlo", "program": "The DFT code and UppASD 6.0.2", "known_error": "On oxides and fluorides with a U it was mostly too low, and came within a quarter of the measured ordering temperature for 7 of 9 in our first test but only 1 of 11 in a second, where it gave 0.1 to 2 times the measured one, and it was far too high for a ferromagnetic iodide."}, "notes": ["The couplings are from the energies of collinear orders, with the relaxed crystal held. 16 runs were made, in cells of up to 40 atoms. The k-meshes have 18 to 50 points.", "The magnons are from linear spin-wave theory without anisotropy.", "The Curie–Weiss temperature is much rougher than an ordering temperature, and can have the wrong sign where couplings compete.", "A coupling's neighbours are the number of such pairs that an atom of its first site has, on average.", "With the same couplings, quantum spins S would have mean-field and Curie–Weiss temperatures (S + 1)/S times as large as these classical ones.", "With a U the couplings and magnons may still be too strong. Classical spins order too low, which can hide that in the temperature.", "The values leave out spin–orbit coupling.", "The remaining notes are on the crystal's structure and ground state.", "In our tests on oxides, the gap in r²SCAN with a U missed measured ones by 0.5 eV on average, and was about as often too wide as too narrow.", "With spin–orbit coupling a gap in r²SCAN+U is usually too narrow, so it needn't be nearer the real one than the gap without.", "r²SCAN+U can choose the wrong magnetic order, or give one to a crystal that really has none."], "values": {"neel_temperature_K": 30, "mean_field_temperature_K": 42, "curie_weiss_temperature_K": -57, "model_keeps_the_order": true, "magnon_bandwidth_meV": 5.0, "fastest_magnon_speed_km_per_s": 3.5, "slowest_magnon_speed_km_per_s": 1.4, "mean_spins_with_what_they_induce_μB": {"Fe": 5.0}, "chief_couplings": [{"pair": "Fe–Fe", "distance_Å": 5.39, "neighbours": 2, "spins": "parallel", "J_meV": -0.49}, {"pair": "Fe–Fe", "distance_Å": 5.39, "neighbours": 2, "spins": "parallel", "J_meV": -0.03}, {"pair": "Fe–Fe", "distance_Å": 5.97, "neighbours": 8, "spins": "opposed", "J_meV": -1.6}, {"pair": "Fe–Fe", "distance_Å": 7.63, "neighbours": 4, "spins": "parallel", "J_meV": -0.2}, {"pair": "Fe–Fe", "distance_Å": 9.18, "neighbours": 2, "spins": "parallel", "J_meV": -0.09}]}, "structure": {"cell": {"a": 5.389, "b": 5.4, "c": 9.185}, "sites": [["Pb", "2a", 0, 0, 0], ["Bi", "2a", 0, 0, 0.4675], ["Fe", "2b", 0, 0.5, 0.2565], ["Ti", "2b", 0, 0.5, 0.774], ["O", "2b", 0, 0.5, 0.0576], ["O", "2b", 0, 0.5, 0.5841], ["O", "8e", 0.2444, 0.2447, 0.327]], "relaxed_in": "r²SCAN+U (U = 2.5 eV on Fe and 1.4 eV on Ti)", "starting_structure": "a calculated one from the Materials Project"}, "ground_state": {"method": "r²SCAN+U", "program": "dft", "energy_above_hull_meV_per_atom": 19, "magnetic_order": "antiferromagnetic"}, "notes_on_the_results": {"notes": ["They are fitted to E = −Σ J e·e over pairs of unit vectors, so a positive J favours parallel spins. There are 5 couplings, out to 9.2 Å, which take in those of longer bonds. The fit misses the energies by 0.00 meV per spin, where those energies span 13 meV per spin.", "All of one atom's couplings add up to: Fe +10.8 meV. In such a sum each counts as positive where it favours this order. In the model, parallel spins lie 13 meV per spin above this order, with the structure held.", "In the model this order is stable against every small turn, so no spiral, canting or other order lies lower."]}, "run_times": {"this_property": ["r²SCAN+U single point, 4 runs (20 atoms, 36 k-points, spin-polarised): 27 to 32 s each on 4 vCPUs (Intel Xeon), summing to 2.0 min.", "r²SCAN+U single point, 12 runs (spin-polarised): from 10 s (20 atoms, 50 k-points) to 34 s (40 atoms, 3×3×3 k-mesh) on 16 vCPUs, summing to 4.2 min.", "UppASD, classical Heisenberg Monte Carlo temperature scan with the model's ground state and spin waves (2 spins and 18 couplings per cell, supercells of some thousands of spins): 17 s on 16 vCPUs (Intel Xeon).", "Together these used 79 vCPU-minutes."]}}